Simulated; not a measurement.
{"step": "BHF2* → BF2* + H*", "face": "Mo(321)", "about": "Part of a network of reactions for the thermal atomic layer deposition of Mo on itself. The slab was cut from the crystal at rev-vdW-DF2's lattice (a = 3.149 Å), and is 8.2 Å thick, with its lowest 45% of atoms held. It has narrow (110) terraces, between close-packed steps. In rev-vdW-DF2's tests of this slab with Cl, CO and an adatom, a finer k-mesh than the energies' moved an energy of adsorption by up to 0.02 eV (0.9%), a wider cell (where the site was the same) by 0.010 eV (0.5%), and more held layers by 0.007 eV (0.4%), where the percentages are of those energies' mean size.", "method": "Plane-wave PAW DFT in our DFT code. rev-vdW-DF2 made the structures and vibrations, from starts that learned potentials proposed, and r²SCAN+rVV10, optB88-vdW and RPBE are single points on those structures. optB88-vdW is close kin to rev-vdW-DF2, so their agreement shows little, and RPBE has no dispersion, so it binds large fragments too weakly. A star marks what is adsorbed. Each fragment is alone in its cell on a clean face, where a film that grows is crowded and rough. Energies are electronic, with no zero-point energy unless they say so. The slab is Mo66, with its lowest 30 atoms held, in a cell of 1.11 nm² by 25 Å, with a dipole correction. Its k-mesh is 2×2 shifted for structures and 3×3 for energies, which are extrapolated from a Gaussian smearing of 0.2 eV. Each energy had a search for lower electronic states. rev-vdW-DF2's also tested for a magnet, and the other methods have spin only where it found one. Wavenumbers are with the slab held still, so by the reduced mass the stretch of a bond to one of its atoms is too low, by up to about half where that atom is much the lighter. Reactants and products are each at their lowest found, and apart, from runs that aren't among those timed here. Free molecules and solids were relaxed in rev-vdW-DF2 too, in cells and meshes of their own, and each method has one cutoff for them and the slab. Atoms count as bonded within 1.22 times the sum of their covalent radii plus 0.1 Å, and hollows of different stacking aren't told apart.", "search": "The learned potential PET-MAD began 18 scans and 40 guesses with the bonds half made, and refined the lowest, which it also tried at 24 other places. Another learned potential climbed from 32 copies of the lowest tops. DFT tried 4 of the lowest paths, and a lower one may exist. Moves between sites and conformers are taken to be faster than the step. One calculator jumped between all these structures, which is the likely cause of any warning on its trajectory's energy.", "known_errors": ["Against 15 barriers of small molecules on Ru, Rh, Ir and NiAl, derived from measurements (three are those of functionals that match molecular beams, one of them RPBE), the mean absolute error was 0.41 eV (46% of the mean size) in rev-vdW-DF2, 0.50 (55%) in r²SCAN+rVV10, 0.35 (39%) in optB88-vdW and 0.16 (18%) in RPBE. On average rev-vdW-DF2 put the 7 from the gas 0.56 eV (77%) too low, the 5 splittings on the surface 0.29 eV (31%) too low and the 3 recombinations 0.28 eV (22%) too high. In rev-vdW-DF2, 29 differences between them of over 0.2 eV (0.87 on average) were 58% off, and 86% had the right sign. So rev-vdW-DF2 missed our pass mark (0.2 eV and 25%, with differences under 50% off and 85% right in sign). RPBE met it. Trends between faces are barely tested. No measured case had a halogen, a precursor or a large ligand, or was on Mo or a silicide.", "A random 162 steps were searched again on PET-MAD alone, about three times as hard and from another seed. In rev-vdW-DF2 its top was over 0.1 eV lower (about 14% of a typical barrier) in 24, and that much higher in 11. Only 10 of the lower ones were converged saddles that lead to the products, and those were at most 0.5 eV lower.", "As a test of the program alone, VASP made r²SCAN+rVV10 single points on the same structures for 1099 steps of smaller fragments without spin. Its barriers differed from our DFT code's by a mean 0.004 eV (0.6% of their mean size), and by at most 0.03."], "outcome": "The top is a saddle that was converged on DFT's forces, with a negative curvature along its mode. DFT relaxations from its two sides gave the structures before and after it. Those could stop at 0.05 eV/Å, so either may be a shelf and no true minimum.", "top_above_the_reactants_eV": {"rev-vdW-DF2": 0.21, "r²SCAN+rVV10": 0.14, "optB88-vdW": 0.21, "RPBE": 0.01, "range": "0.20 eV, 140% of their mean size (0.07 eV without RPBE)"}, "top_above_the_free_molecule_eV": {"rev-vdW-DF2": -0.98, "r²SCAN+rVV10": -1.27, "optB88-vdW": -0.94, "RPBE": -0.51, "range": "0.76 eV, 82% of their mean size (0.33 eV without RPBE)", "signs": "agree"}, "reaction_energy_eV": {"rev-vdW-DF2": -0.17, "r²SCAN+rVV10": -0.24, "optB88-vdW": -0.17, "RPBE": -0.21, "range": "0.07 eV, 35% of their mean size (0.07 eV without RPBE)", "signs": "agree"}, "rates": {"about": "By transition-state theory, at kT/h over the highest in free energy of the top and the two sides, with no tunnelling, diffusion or count of equivalent paths. Where two fragments meet, a constant is per site, and is to be multiplied by both coverages. The adsorbate's atoms vibrate harmonically on a rigid slab, with imaginary modes and those under 50 cm⁻¹ raised to that, which understates the entropy of what is loosely bound.", "°C": [200, 300, 400], "forward": {"rev-vdW-DF2_zero_point_change_to_the_top_eV": -0.08, "rev-vdW-DF2_prefactor_over_the_top_at_300_°C_per_s": "1.8e+13", "log10_rate_constant_per_s": {"rev-vdW-DF2": [11.8, 12.2, 12.4], "r²SCAN+rVV10": [12.5, 12.7, 12.9], "optB88-vdW": [11.8, 12.1, 12.3], "RPBE": [13.0, 13.1, 13.1], "range": [1.2, 1.0, 0.8], "range_without_RPBE": [0.7, 0.6, 0.6]}}, "backward": {"rev-vdW-DF2_zero_point_change_to_the_top_eV": -0.02, "rev-vdW-DF2_prefactor_over_the_top_at_300_°C_per_s": "5.0e+12", "log10_rate_constant_per_s": {"rev-vdW-DF2": [8.8, 9.5, 10.0], "r²SCAN+rVV10": [8.8, 9.5, 10.0], "optB88-vdW": [8.8, 9.5, 10.0], "RPBE": [9.6, 10.1, 10.5], "range": [0.8, 0.6, 0.5], "range_without_RPBE": [0.0, 0.0, 0.0]}}, "from_the_gas": {"about": "Of an ideal gas that is trapped at every collision, and then either leaves or takes this step, on 15 sites a nm².", "collisions_per_site_and_s_at_10_Pa": [11000.0, 10000.0, 9600.0], "log10_chance_per_collision": {"rev-vdW-DF2": [0.0, 0.0, 0.0], "r²SCAN+rVV10": [0.0, 0.0, 0.0], "optB88-vdW": [0.0, 0.0, 0.0], "RPBE": [0.0, 0.0, -0.1], "range": [0.0, 0.0, 0.1], "range_without_RPBE": [0.0, 0.0, 0.0]}}}, "in_rev-vdW-DF2": {"apart": {"BHF2*": "B to 3 Mo; H to 1 Mo; F to 1 Mo", "BF2*": "B to 3 Mo; F to 1 Mo", "H*": "H to 2 Mo"}, "along_the_path": {"before": {"eV_against_the_top_on_the_structures_mesh": -0.17, "parting_B2–H3_Å": 1.33, "bonded": "F to 1 Mo; B to 3 Mo; H to 1 Mo"}, "top": {"eV_against_the_top_on_the_structures_mesh": 0.0, "parting_B2–H3_Å": 1.77, "bonded": "F to 1 Mo; B to 2 Mo; H to 1 Mo"}, "after": {"eV_against_the_top_on_the_structures_mesh": -0.33, "parting_B2–H3_Å": 2.74, "bonded": "F to 1 Mo; B to 3 Mo; H to 2 Mo"}}, "at_the_top": {"bonds_to_the_slab_Å": {"F1–Mo(s)": [2.35], "B2–Mo(s)": [2.21, 2.71], "H3–Mo(s)": [1.81]}, "own_bonds_Å": {"F1–B2": 1.43, "B2–F4": 1.34}, "bader_charge_e": -0.75, "bader_charges_e": {"F1": -0.83, "B2": 1.26, "H3": -0.33, "F4": -0.85}, "work_function_eV": {"clean": 4.45, "with_it": 4.79}, "d_band_centre_of_the_bonded_atoms_when_clean_eV": -0.15, "largest_move_of_a_slab_atom_Å": 0.1, "wavenumbers_cm-1": "699i 54 83 130 174 238 441 523 589 848 1180 1603", "structure_Å": "F1 0.00 0.00 2.28; B2 -1.32 0.17 1.75; H3 -1.95 1.82 1.67; F4 -2.22 -0.48 2.50; Mo(s) 0.75 -0.38 0.09; Mo(s) -1.33 1.52 0.00"}}, "notes": ["No barrier was sought between the gas and its adsorbed state."], "run_times": ["a search for a fragment's poses with the learned potential PET-MAD (70 atoms): 299 s on 16 vCPUs (AMD EPYC).", "a search for a step's saddles with the learned potential PET-MAD (70 atoms): 428 s on 16 vCPUs (Intel Xeon).", "rev-vdW-DF2 search for a saddle and its ends in our DFT code, with the learned potential PET-MAD choosing the steps, 2 runs (70 atoms): 312 to 1,844 s each on 16 vCPUs (AMD EPYC, Intel Xeon).", "rev-vdW-DF2 relaxation of a slab in our DFT code (66 atoms): 29 s on 16 vCPUs (AMD EPYC).", "rev-vdW-DF2 single point on a slab in our DFT code, with a search for lower electronic states, 3 runs (66 to 70 atoms): 16 to 694 s each on 16 vCPUs (AMD EPYC, Intel Xeon).", "r²SCAN+rVV10 single point on a slab in our DFT code, with a search for lower electronic states, 2 runs (66 to 70 atoms): 117 to 226 s each on 16 vCPUs (AMD EPYC, Intel Xeon).", "optB88-vdW single point on a slab in our DFT code, with a search for lower electronic states, 2 runs (66 to 70 atoms): 36 to 61 s each on 16 vCPUs (AMD EPYC).", "RPBE single point on a slab in our DFT code, with a search for lower electronic states, 2 runs (66 to 70 atoms): 34 to 67 s each on 16 vCPUs (AMD EPYC).", "searches for saddles and their ends with a learned potential, and not DFT (70 atoms): 21 s on one shared H100.", "rev-vdW-DF2 force constants of an adsorbate by finite differences in our DFT code (70 atoms): 409 s on 16 vCPUs (AMD EPYC)."]}